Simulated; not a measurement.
{"formula": "Ta3RuAl2C", "space_group": "Fd-3m", "property": "relaxed structure and formation energy", "method": {"name": "r²SCAN", "program": "dft", "known_error": "On alloys and other crystals with few anions or none in our tests, it missed measured formation enthalpies by 0.05 eV per atom and volumes by 1.5% on average. Its competing phases and elements may have used any of our builds. Put on one zero, their energies agreed within 0.13 meV per atom in nine of ten, but about one magnetic run in fifty ended in another state."}, "notes": ["A learned potential took the relaxation's first steps, and DFT finished it. No distortion of lower symmetry was looked for, except any that an order of spins or orbitals brings, so the crystal may be unstable against one.", "The values with spin–orbit coupling rest on a further run, with no atom moved. All the others leave it out.", "The hull is built from a list of measured and predicted phases of these elements, in the same method. Most of those were relaxed by a learned potential and then loosely by DFT, which in a few left the potential's cell as it was.", "In our tests the cohesive energies of 22 transition metals missed by 0.4 eV per atom on average, and a compound carries its elements' errors in proportion.", "The states at the Fermi level are averaged over about 0.1 eV.", "Our list of phases has no other structure of this formula, so none was compared."], "values": {"formation_energy_eV_per_atom": -0.708, "energy_above_hull_meV_per_atom": 0, "cohesive_energy_eV_per_atom": 7.13, "band_gap_eV": 0.0, "states_at_fermi_level_per_eV_per_atom": 0.29, "unenhanced_sommerfeld_coefficient_mJ_per_K2_per_mol_of_atoms": 0.68, "density_g_per_cm3": 11.85, "volume_Å3_per_atom": 14.21, "magnetic_order": "none", "formation_energy_with_spin_orbit_eV_per_atom": -0.713, "band_gap_with_spin_orbit_eV": 0.0, "states_at_fermi_level_with_spin_orbit_per_eV_per_atom": 0.31, "dimensions_of_bonding": 3, "is_polar": false, "nearest_neighbours_Å": {"Ta–C": 2.2, "Ru–Al": 2.53}, "neighbours": {"Ta": "2 C at 2.20 Å (139° apart), 4 Al (2 at 2.77 and 2 at 2.98 Å), 2 Ru at 2.98 Å and 8 Ta (4 at 3.08 and 4 at 3.15 Å)", "Ru": "6 Al at 2.53 Å and 6 Ta at 2.98 Å [icosahedron]", "Al": "3 Ru at 2.53 Å, 3 Al at 2.74 Å and 6 Ta (3 at 2.77 and 3 at 2.98 Å) [icosahedron]", "C": "6 Ta at 2.20 Å [CTa₆ octahedron]"}, "lowest_mixture_of_other_formulas": [{"formula": "Ta2C", "space_group": "P-3m1", "share_of_atoms": 0.429, "formation_energy_eV_per_atom": -0.698, "structure_is_from": "the Materials Project"}, {"formula": "RuAl2", "space_group": "Fddd", "share_of_atoms": 0.306, "formation_energy_eV_per_atom": -0.769, "structure_is_from": "the Materials Project"}, {"formula": "Ta2Al", "space_group": "P4_2/mnm", "share_of_atoms": 0.184, "formation_energy_eV_per_atom": -0.302, "structure_is_from": "the Materials Project"}, {"formula": "Ru2TaAl", "space_group": "Fm-3m", "share_of_atoms": 0.082, "formation_energy_eV_per_atom": -0.833, "structure_is_from": "the Materials Project"}], "energy_above_that_mixture_meV_per_atom": -50}, "structure": {"origin_choice": 2, "cell": {"a": 11.675}, "sites": [["Ta", "48f", 0.4345, 0.125, 0.125], ["Ru", "16c", 0, 0, 0], ["Al", "32e", 0.208, 0.208, 0.208], ["C", "16d", 0.5, 0.5, 0.5]], "relaxed_in": "r²SCAN", "before_relaxation": {"source": "a guess, made by putting other elements into another crystal's structure, and relaxing or resizing it with learned potentials", "space_group": "Fd-3m", "origin_choice": 2, "cell": {"a": 11.658}, "sites": [["Ta", "48f", 0.436, 0.125, 0.125], ["Ru", "16c", 0, 0, 0], ["Al", "32e", 0.2085, 0.2085, 0.2085], ["C", "16d", 0.5, 0.5, 0.5]]}}, "notes_on_the_results": {"notes": ["The formation energy is relative to bcc Ta, hcp Ru, fcc Al and graphite.", "The relaxed crystal is itself among the listed phases, one built by analogy with a form of Ta₃CoAl₂C.", "No lower state came from starting with parallel or opposed spins."]}, "run_times": {"relaxation_and_ground_state": ["The learned potential PET-MAD, first guess at the structure, which DFT may not use (28 atoms): 10 s on 4 vCPUs (AMD EPYC).", "r²SCAN single point, 4 runs (28 atoms): from 12 s (5×5×5 k-mesh, light settings) to 22 s (6×6×6 k-mesh) on 4 vCPUs (AMD EPYC), summing to 62 s.", "r²SCAN single point, 6 runs (spin-polarised, light settings): from 9 s (28 atoms, 5×5×5 k-mesh) to 51 s (56 atoms, 54 k-points) on 16 vCPUs (AMD EPYC), summing to 2.5 min.", "r²SCAN relaxation (28 atoms, 5×5×5 k-mesh, 5 steps): 11 s on 16 vCPUs (AMD EPYC).", "r²SCAN single point with band energies (28 atoms, 5×5×5 k-mesh, bands at 29 k-points): 12 s on 16 vCPUs (AMD EPYC).", "r²SCAN single point with density of states (28 atoms, 4×4×4 k-mesh, 8×8×8 k-mesh for the density of states): 12 s on 16 vCPUs (AMD EPYC).", "r²SCAN+SOC single point with density of states (28 atoms, 4×4×4 k-mesh, 8×8×8 k-mesh for the density of states): 24 s on 16 vCPUs (AMD EPYC).", "Together these used 61 vCPU-minutes."]}}